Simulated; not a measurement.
{"material": "amorphous SiO₂/largely crystalline HfO₂ with an oxide layer of Ce, at 10.9×10¹⁴ cations/cm²", "family": "thinner and thicker dipole layers between amorphous silica and largely crystalline hafnia", "design": {"dopant": "Ce", "codopant": null, "share": 50, "cations": 12}, "added_cations_1e14_per_cm2": {"Ce": 10.88}, "method": "Learned potentials made this structure. NEP89 quenched the two films, and PET-MAD relaxed them, and then, with every mass set to 25 u, melted the middle of the stack at 5000 K, held it at 3200 K for 4.5 ps, cooled it to 1400 K in 9 ps and then to 100 K, and relaxed it. r²SCAN at 500 eV (PAW, Γ point, dipole correction) then relaxed it for up to 12 steps, towards 0.12 eV/Å. Atoms tagged 0 stayed where the potentials put them, and those tagged 2 moved as one body. The undoped stacks' and crystalline oxides' values were calculated beforehand in the DFT code, with the same PAW files. A threshold shift is the vacuum step of a blank, which is the same stack with a layer of HfO₂, less this stack's. The blank's layer has as many cations as this one. What HSE06 adds to the blank is taken from a blank with eight. No cell was tested for whether bonds still join the silica to the hafnia.", "check_against_measurements": "At this dose the method failed its check. With La, Al and Y, mean shifts from the blank were 0.37 V off, where predicting no shift gives 0.29, though the three came out in the measured order. From the stack with no layer, which wasn't the check's zero, they were 0.20 V off. The measured values were interpolated or scaled from other doses, and the other elements and quantities are unchecked at this one. No measured shift was compared for Ce.", "limits": "There is no silicon channel, gate metal or fixed charge, and the layer was put at the interface by hand. The potentials have no explicit long-range electrostatics. PET-MAD's energies favour large dipoles more than r²SCAN's do, so it probably exaggerates differences between layers. The slab's free faces can set its gap. The melt's height is fixed by an assumed volume for each oxide, which the added thickness mostly repeats.", "note": "This is one small glass. Its step scatters from glass to glass by 0.6 to 1.2 V, depending on the layer, so only the mean of many is a prediction. A state's shares are as the DFT code divides it among the atoms, and another division would give other shares.", "zero_of_the_shifts": "The blank only adds HfO₂ to HfO₂, which should shift nothing, yet its vacuum step lies 0.41 ± 0.05 V from that of the stack with no layer, for an unknown cause. So the zero of these shifts is unsure by about that much, and those from the blank were mostly more negative than the measured ones.", "threshold_shift_of_all_cells_V": {"mean": -0.742, "standard_error": 0.063, "cells": 125, "mean_from_the_stack_with_no_layer": -0.341}, "r2SCAN": {"vacuum_step_hafnia_less_silica_eV": -1.134, "slab_gap_eV": 1.312, "highest_filled_state_shares": {"Si": 0.0, "O": 0.9, "Hf": 0.02, "Ce": 0.08}, "lowest_empty_state_shares": {"Si": 0.0, "O": 0.03, "Hf": 0.0, "Ce": 0.97}, "threshold_shift_V": 0.088, "largest_force_left_eV_per_angstrom": 0.112, "dopants": {"Ce": {"effective_coordination_number": 5.58, "oxygen_bond_angstrom": 2.281, "share_of_its_oxygens_on_Si": 0.39, "share_of_its_oxygens_on_Hf": 0.45}}, "Si_O_Si_bridges": 39, "oxygens_on_one_Si": 18, "O_O_bonds": 0}, "structure_from_the_learned_potentials": {"cell_angstrom": [10.5, 10.5, 31.0], "elements": "Si O O Si Si Si Si O O Si Si O Si O O O O O O Si O O Si O O O O Si O Si O Si O O O O O O Si O O O Si O Si O Si Si O Si O Si Si O O Si O O O O O O O Si O Si O O O O O O O O O Hf Hf Hf O O O Hf O Hf O Hf O Hf Hf Hf O O O Hf O O Hf Hf O O Hf Hf O O O Hf O O Hf O O Hf O O O O O Hf Hf O O Hf O O Hf O O Hf Hf O O O O O O O O O O O Hf O O O O O Ce Ce O O O O Ce O O Ce O Ce O O O O O O Ce O Ce Ce O Ce O O O O Ce Ce O O O Ce", "tags": "000110000011010101110110011001011111011101001111100011011110010010101010121212222212222122112112112121211122111211212122112212222111211211211122111111111111111111111111111111111111", "positions_angstrom": [[0.76, 0.581, 5.935], [4.452, 4.374, 8.101], [8.65, 3.185, 6.824], [2.661, 2.436, 14.474], [9.717, 4.738, 10.59], [4.683, 7.5, 6.634], [5.706, 1.906, 6.027], [0.191, 9.733, 6.642], [2.17, 0.05, 5.282], [8.631, 1.666, 6.235], [7.241, 7.694, 10.792], [4.108, 6.487, 10.4], [9.533, 9.768, 7.784], [10.446, 4.603, 14.329], [4.379, 6.017, 6.021], [8.004, 0.2, 13.645], [1.183, 1.844, 6.86], [7.926, 6.267, 16.578], [6.113, 5.594, 18.246], [6.874, 6.917, 17.629], [5.341, 3.475, 5.763], [4.508, 0.062, 12.102], [8.478, 1.262, 12.506], [3.704, 10.429, 7.537], [3.813, 7.754, 7.99], [5.586, 10.286, 9.566], [10.077, 6.315, 10.703], [9.352, 4.511, 7.428], [2.787, 3.875, 6.124], [0.044, 3.495, 13.141], [4.206, 8.718, 5.644], [6.816, 0.487, 14.721], [10.193, 9.925, 9.244], [9.212, 2.545, 13.175], [7.363, 0.375, 16.257], [5.907, 8.456, 11.246], [7.197, 1.58, 5.484], [8.275, 4.42, 11.237], [3.572, 3.443, 9.239], [6.193, 1.966, 14.368], [8.646, 0.603, 7.477], [3.656, 3.881, 10.786], [1.56, 3.396, 7.071], [2.054, 3.38, 8.617], [3.306, 7.566, 9.519], [9.56, 0.511, 11.555], [0.907, 7.203, 11.014], [7.34, 5.052, 12.38], [1.712, 7.255, 9.584], [7.62, 7.162, 7.783], [9.89, 1.242, 5.242], [4.726, 0.668, 8.567], [4.864, 9.595, 10.867], [8.916, 7.724, 14.614], [8.622, 8.436, 7.78], [9.775, 9.62, 10.781], [7.179, 6.94, 9.347], [4.008, 1.84, 9.478], [7.354, 6.67, 12.052], [9.582, 4.357, 9.024], [0.354, 4.46, 6.792], [2.407, 2.949, 16.032], [4.675, 0.869, 5.308], [4.265, 4.461, 6.476], [1.83, 6.596, 12.188], [3.661, 10.243, 5.912], [0.266, 3.967, 11.58], [8.454, 5.859, 7.199], [1.277, 2.557, 13.625], [5.608, 1.663, 7.644], [5.848, 4.457, 12.184], [6.298, 7.531, 6.896], [2.205, 4.985, 21.56], [6.458, 1.573, 25.756], [1.488, 8.171, 17.608], [5.02, 1.572, 24.23], [6.146, 1.681, 20.386], [10.276, 5.067, 24.226], [6.132, 10.321, 23.943], [8.903, 5.066, 25.694], [3.606, 6.827, 23.751], [10.27, 1.571, 24.227], [10.108, 1.584, 22.079], [5.018, 8.573, 24.236], [3.604, 10.325, 23.748], [7.605, 10.32, 25.328], [8.864, 3.312, 23.743], [3.228, 6.811, 21.62], [7.608, 6.82, 25.328], [7.609, 3.317, 25.326], [4.72, 3.184, 19.884], [0.234, 5.11, 17.432], [3.647, 8.577, 25.708], [3.498, 2.974, 17.877], [7.041, 6.376, 20.99], [8.858, 6.822, 23.744], [3.411, 10.304, 21.557], [8.805, 10.32, 21.674], [1.206, 8.572, 25.755], [9.622, 5.104, 22.097], [2.355, 6.822, 25.333], [8.844, 3.245, 21.642], [6.141, 3.32, 23.935], [4.797, 1.669, 22.082], [5.307, 2.987, 17.168], [3.377, 3.262, 21.573], [0.892, 3.319, 23.935], [6.464, 5.068, 25.756], [0.813, 1.563, 20.21], [5.113, 10.371, 20.301], [2.254, 8.597, 21.658], [2.357, 3.32, 25.329], [3.01, 0.854, 14.561], [10.024, 8.62, 22.086], [0.884, 6.822, 23.942], [9.85, 0.031, 19.985], [0.882, 10.323, 23.942], [8.817, 6.964, 21.597], [2.353, 10.323, 25.332], [8.899, 8.572, 25.699], [2.128, 6.879, 19.766], [5.864, 8.349, 20.303], [3.648, 1.572, 25.704], [3.614, 3.318, 23.747], [5.82, 5.028, 20.196], [6.133, 6.823, 23.945], [1.212, 5.069, 25.755], [10.269, 8.572, 24.228], [5.024, 5.069, 24.231], [7.578, 1.433, 21.748], [3.534, 0.93, 17.666], [2.199, 6.538, 15.633], [8.855, 10.322, 23.741], [4.768, 4.909, 22.046], [9.963, 9.698, 17.418], [6.459, 8.571, 25.758], [2.267, 1.545, 21.783], [8.463, 2.883, 16.895], [1.206, 1.575, 25.757], [7.227, 3.591, 20.505], [8.858, 0.869, 17.618], [7.544, 8.84, 21.376], [3.652, 5.071, 25.7], [8.898, 1.566, 25.701], [4.483, 8.637, 18.641], [4.745, 8.505, 22.095], [5.199, 10.107, 17.324], [0.777, 8.637, 19.73], [3.021, 4.971, 18.086], [10.314, 1.262, 15.784], [1.232, 9.032, 14.891], [7.235, 0.888, 18.891], [6.673, 3.994, 15.93], [5.693, 9.794, 14.722], [4.435, 7.416, 13.454], [3.462, 9.216, 14.063], [4.607, 6.704, 20.175], [1.358, 10.4, 16.599], [0.319, 1.713, 18.156], [7.196, 8.018, 18.761], [3.735, 3.332, 13.631], [2.237, 3.007, 19.666], [8.401, 8.786, 10.792], [3.55, 9.112, 16.215], [0.979, 5.035, 19.519], [7.708, 5.034, 13.937], [6.946, 7.219, 14.636], [3.413, 7.003, 17.435], [9.958, 6.847, 19.96], [0.258, 7.115, 15.636], [2.074, 10.416, 19.857], [0.43, 8.7, 11.442], [7.132, 1.735, 11.708], [5.516, 5.495, 15.269], [10.497, 3.326, 16.276], [3.774, 5.622, 12.331], [3.473, 9.003, 10.294], [10.126, 3.303, 20.143], [5.882, 7.772, 16.607], [5.163, 2.273, 12.251]]}, "structure_after_r2SCAN": {"cell_angstrom": [10.5, 10.5, 31.0], "elements": "Si O O Si Si Si Si O O Si Si O Si O O O O O O Si O O Si O O O O Si O Si O Si O O O O O O Si O O O Si O Si O Si Si O Si O Si Si O O Si O O O O O O O Si O Si O O O O O O O O O Hf Hf Hf O O O Hf O Hf O Hf O Hf Hf Hf O O O Hf O O Hf Hf O O Hf Hf O O O Hf O O Hf O O Hf O O O O O Hf Hf O O Hf O O Hf O O Hf Hf O O O O O O O O O O O Hf O O O O O Ce Ce O O O O Ce O O Ce O Ce O O O O O O Ce O Ce Ce O Ce O O O O Ce Ce O O O Ce", "tags": "000110000011010101110110011001011111011101001111100011011110010010101010121212222212222122112112112121211122111211212122112212222111211211211122111111111111111111111111111111111111", "positions_angstrom": [[0.76, 0.581, 5.935], [4.452, 4.374, 8.101], [8.65, 3.185, 6.824], [2.534, 2.336, 14.254], [9.767, 4.712, 10.552], [4.683, 7.5, 6.634], [5.706, 1.906, 6.027], [0.191, 9.733, 6.642], [2.17, 0.05, 5.282], [8.631, 1.666, 6.235], [7.282, 7.622, 10.791], [4.232, 6.405, 10.441], [9.533, 9.768, 7.784], [10.568, 4.496, 13.897], [4.379, 6.017, 6.021], [7.884, 0.103, 13.469], [1.183, 1.844, 6.86], [7.369, 6.076, 16.328], [5.404, 5.515, 17.846], [6.311, 6.792, 17.331], [5.341, 3.475, 5.763], [4.464, 0.078, 11.978], [8.424, 1.177, 12.363], [3.704, 10.429, 7.537], [3.813, 7.754, 7.99], [5.591, 10.243, 9.516], [10.155, 6.262, 10.792], [9.352, 4.511, 7.428], [2.787, 3.875, 6.124], [0.108, 3.293, 12.812], [4.206, 8.718, 5.644], [6.634, 0.369, 14.473], [10.228, 9.891, 9.22], [9.209, 2.45, 13.028], [7.085, 0.158, 16.021], [6.059, 8.536, 11.283], [7.197, 1.58, 5.484], [8.365, 4.375, 11.255], [3.566, 3.458, 9.233], [6.076, 1.874, 14.161], [8.646, 0.603, 7.477], [3.659, 3.854, 10.786], [1.56, 3.396, 7.071], [2.054, 3.38, 8.617], [3.406, 7.441, 9.545], [9.558, 0.418, 11.495], [0.998, 7.15, 11.036], [7.365, 4.925, 12.365], [1.816, 7.088, 9.627], [7.62, 7.162, 7.783], [9.89, 1.242, 5.242], [4.726, 0.668, 8.567], [4.92, 9.548, 10.833], [8.805, 7.534, 14.416], [8.622, 8.436, 7.78], [9.84, 9.536, 10.743], [7.17, 6.91, 9.337], [4.027, 1.843, 9.485], [7.276, 6.547, 12.024], [9.582, 4.357, 9.024], [0.354, 4.46, 6.792], [1.982, 2.944, 15.682], [4.675, 0.869, 5.308], [4.265, 4.461, 6.476], [1.848, 6.648, 12.308], [3.661, 10.243, 5.912], [0.348, 3.76, 11.28], [8.454, 5.859, 7.199], [1.306, 2.288, 13.187], [5.608, 1.663, 7.644], [5.896, 4.314, 12.082], [6.298, 7.531, 6.896], [1.525, 5.03, 21.058], [5.735, 1.607, 25.314], [0.971, 7.987, 16.971], [4.297, 1.606, 23.788], [5.457, 1.697, 20.027], [9.552, 5.101, 23.784], [5.409, 10.355, 23.501], [8.18, 5.1, 25.252], [2.883, 6.861, 23.308], [9.547, 1.605, 23.785], [9.436, 1.614, 21.64], [4.294, 8.607, 23.794], [2.881, 10.359, 23.306], [6.882, 10.354, 24.886], [8.141, 3.346, 23.3], [2.544, 6.852, 21.156], [6.885, 6.854, 24.886], [6.885, 3.351, 24.884], [4.074, 3.209, 19.479], [-0.182, 4.998, 16.852], [2.923, 8.611, 25.266], [2.968, 2.994, 17.533], [6.358, 6.335, 20.728], [8.135, 6.856, 23.301], [2.681, 10.298, 21.136], [8.12, 10.36, 21.248], [0.483, 8.606, 25.313], [8.947, 5.134, 21.669], [1.632, 6.856, 24.89], [8.191, 3.286, 21.191], [5.418, 3.354, 23.493], [4.111, 1.756, 21.668], [4.768, 2.835, 16.751], [2.684, 3.292, 21.147], [0.168, 3.353, 23.493], [5.74, 5.102, 25.314], [0.163, 1.614, 19.786], [4.411, 10.404, 19.996], [1.556, 8.608, 21.22], [1.634, 3.354, 24.887], [2.955, 0.795, 14.484], [9.346, 8.67, 21.601], [0.161, 6.856, 23.5], [9.056, 0.205, 19.499], [0.159, 10.357, 23.5], [8.162, 6.98, 21.151], [1.63, 10.357, 24.89], [8.175, 8.606, 25.256], [1.49, 6.96, 19.269], [5.218, 8.4, 19.915], [2.925, 1.606, 25.262], [2.89, 3.352, 23.304], [5.167, 5.049, 19.846], [5.41, 6.857, 23.502], [0.488, 5.103, 25.313], [9.546, 8.606, 23.786], [4.301, 5.103, 23.789], [6.897, 1.467, 21.355], [2.912, 0.945, 17.392], [2.285, 6.48, 15.148], [8.131, 10.356, 23.299], [4.051, 4.951, 21.608], [9.572, 9.673, 17.255], [5.735, 8.605, 25.316], [1.581, 1.562, 21.354], [7.949, 2.705, 16.514], [0.482, 1.609, 25.314], [6.574, 3.592, 20.055], [8.355, 0.798, 17.483], [6.884, 8.868, 20.973], [2.929, 5.105, 25.258], [8.175, 1.6, 25.259], [4.12, 8.758, 18.202], [4.045, 8.49, 21.657], [4.686, 10.323, 16.868], [0.037, 8.637, 19.177], [2.476, 4.972, 17.742], [10.117, 1.082, 15.293], [1.073, 8.968, 14.351], [6.506, 0.81, 18.519], [6.233, 3.898, 15.591], [5.469, 9.733, 14.428], [4.462, 7.51, 13.201], [3.175, 9.149, 13.707], [3.956, 6.751, 19.698], [0.966, 10.287, 16.198], [-0.252, 1.771, 17.717], [6.68, 7.793, 18.524], [3.693, 3.237, 13.544], [1.595, 3.02, 19.251], [8.543, 8.592, 10.802], [3.169, 9.115, 15.889], [0.381, 5.06, 18.987], [7.706, 4.843, 13.924], [6.721, 7.255, 14.437], [3.01, 7.054, 17.18], [9.332, 6.819, 19.51], [0.278, 6.848, 14.906], [1.33, 10.404, 19.413], [0.564, 8.687, 11.371], [7.119, 1.677, 11.537], [5.223, 5.432, 14.529], [9.985, 3.172, 15.804], [3.864, 5.586, 12.503], [3.539, 8.876, 10.342], [9.476, 3.347, 19.696], [5.431, 7.673, 16.254], [5.094, 2.255, 11.991]]}, "run_times": ["melt and quench of 2 cells with the learned potential PET-MAD, 64 runs (180 atoms): 2,544 to 5,465 s each on 4 vCPUs (AMD EPYC, Intel Xeon).", "r²SCAN relaxation, 127 runs (180 atoms): 558 to 12,392 s each on 16 vCPUs (AMD EPYC, Intel Xeon).", "HSE06 single point, 4 runs (180 atoms): 775 to 987 s each on 16 vCPUs (AMD EPYC, Intel Xeon)."]}